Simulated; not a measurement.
{"formula": "C14H18N4O12Zn", "space_group": "P-1", "property": "spin–orbit splittings at the band edges", "method": {"name": "r²SCAN with spin–orbit coupling", "program": "dft", "known_error": "In our tests on 11 semiconductors with no atom heavier than tellurium, r²SCAN's split-off energies were typically 5% under the measured ones (in Carrier and Wei, arXiv:cond-mat/0403409), while its gaps are usually too narrow, and its spin splittings have had only one test against measurement (Sakano et al., arXiv:1205.3005)."}, "notes": ["The bands, and so the gap, were made self-consistent with spin–orbit coupling, with no atom moved.", "The crystal has an inversion, which with time reversal keeps every level twofold, so no band's spins are split.", "Coordinates of k are in the reciprocal axes of the conventional cell.", "The remaining notes are on the crystal's structure and ground state.", "In a crystal of molecules, the gap in r²SCAN+rVV10 was typically 35 to 45% narrower than by G₀W₀ in our tests."], "values": {"r²SCAN_gap_without_the_coupling_eV": 2.49, "r²SCAN_gap_with_the_coupling_eV": 2.49, "valence_top_at": "zone-boundary point k = (0, 0, 0.5)", "conduction_bottom_at": "zone-boundary point k = (0.5, 0, −0.5)", "valence_spin_splitting_meV": 0, "valence_spin_splitting_coefficient_α_eV_Å": 0, "conduction_spin_splitting_meV": 0, "conduction_spin_splitting_coefficient_α_eV_Å": 0}, "structure": {"cell": {"a": 6.371, "b": 8.168, "c": 9.183, "alpha": 102.51, "beta": 107.51, "gamma": 95.91}, "sites": [["N", "2i", 0.06, 0.2591, 0.1124], ["N", "2i", 0.2565, 0.3486, 0.2059], ["H", "2i", 0.1031, 0.7305, 0.2977], ["H", "2i", 0.1421, 0.9556, 0.7564], ["H", "2i", 0.144, 0.1859, 0.4955], ["H", "2i", 0.2473, 0.139, 0.8567], ["H", "2i", 0.272, 0.4489, 0.8818], ["H", "2i", 0.2739, 0.0061, 0.5309], ["H", "2i", 0.2873, 0.089, 0.3686], ["H", "2i", 0.3341, 0.6996, 0.6714], ["H", "2i", 0.4529, 0.8841, 0.7686], ["Zn", "1a", 0, 0, 0], ["C", "2i", 0.0849, 0.5958, 0.2439], ["C", "2i", 0.1195, 0.5009, 0.8536], ["C", "2i", 0.1238, 0.6716, 0.92], ["C", "2i", 0.2699, 0.514, 0.2682], ["C", "2i", 0.2824, 0.1204, 0.4887], ["C", "2i", 0.3352, 0.7901, 0.0352], ["C", "2i", 0.4982, 0.3941, 0.6323], ["O", "2i", 0.1015, 0.0588, 0.8105], ["O", "2i", 0.3097, 0.8167, 0.6959], ["O", "2i", 0.3165, 0.9416, 0.0918], ["O", "2i", 0.3386, 0.4652, 0.5977], ["O", "2i", 0.492, 0.2724, 0.9339], ["O", "2i", 0.4929, 0.2285, 0.5896]], "relaxed_in": "r²SCAN+rVV10", "starting_structure": "a measured one from the Crystallography Open Database"}, "ground_state": {"method": "r²SCAN+rVV10", "program": "dft", "energy_above_hull_meV_per_atom": 227, "magnetic_order": "none"}, "notes_on_the_results": {"notes": ["Without the coupling, neither edge is a threefold level that lies clear of the other bands, so no split-off energy is given.", "The remaining notes are on the crystal's structure and ground state.", "Its volume ends 7% smaller and its cell's c ends 6% shorter than in the measured structure from which it began. The calculation leaves out thermal and zero-point expansion."]}, "run_times": {"this_property": ["r²SCAN single point, 2 runs (49 atoms): 8 s (36 k-points) and 23 s (96 k-points) on 16 vCPUs (AMD EPYC).", "r²SCAN single point with band energies, 3 runs (49 atoms, 36 k-points): from 9 s (bands at 15 k-points) to 28 s (bands at 117 k-points) on 16 vCPUs (AMD EPYC), summing to 50 s.", "r²SCAN+SOC single point with band energies (49 atoms, 36 k-points, with a search for the band edges over many further k-points): 32 s on 16 vCPUs (AMD EPYC).", "Together these used 30 vCPU-minutes."]}}